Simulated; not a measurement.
{"material": "amorphous SiO₂/largely crystalline HfO₂ with an oxide layer of 75% Po and 25% In", "family": "dipole layers between amorphous silica and largely crystalline hafnia", "design": {"dopant": "Po", "codopant": "In", "share": 25}, "added_cations_1e14_per_cm2": {"In": 1.81, "Po": 5.44}, "method": "Learned potentials made this structure. NEP89 quenched the two films, and PET-MAD relaxed them, and then, with every mass set to 25 u, melted the middle of the stack at 5000 K, held it at 3200 K for 4.5 ps, cooled it to 1400 K in 9 ps and then to 100 K, and relaxed it. r²SCAN at 500 eV (PAW, Γ point, dipole correction) then relaxed it for up to 12 steps, towards 0.12 eV/Å. Atoms tagged 0 stayed where the potentials put them, and those tagged 2 moved as one body. The undoped stacks' and crystalline oxides' values were calculated beforehand in the DFT code, with the same PAW files. A threshold shift is the vacuum step of a blank, which is the same stack with a layer of HfO₂, less this stack's.", "check_against_measurements": "This method missed its check: for six elements, differences between mean shifts were 0.32 V off, where 0.25 was allowed and predicting no change gives 0.44. That supports a large change's direction, and not its size. The other quantities are unchecked. No measured shift was compared for In. No measured shift was compared for Po.", "limits": "There is no silicon channel, gate metal or fixed charge, and the layer was put at the interface by hand. The potentials have no explicit long-range electrostatics. PET-MAD's energies favour large dipoles more than r²SCAN's do, so it probably exaggerates differences between layers. The slab's free faces can set its gap. The melt's height is fixed by an assumed volume for each oxide, which the added thickness mostly repeats.", "note": "This is one small glass. Its step scatters from glass to glass by 0.6 to 1.2 V, depending on the layer, so only the mean of many is a prediction. A state's shares are as the DFT code divides it among the atoms, and another division would give other shares.", "zero_of_the_shifts": "The blank only adds HfO₂ to HfO₂, which should shift nothing, yet its vacuum step lies 0.26 ± 0.05 V from that of the stack with no layer, for an unknown cause. So the zero of these shifts is unsure by about that much, and those from the blank were mostly more negative than the measured ones.", "threshold_shift_of_all_cells_V": {"mean": -0.716, "standard_error": 0.068, "cells": 125, "mean_from_the_stack_with_no_layer": -0.455}, "r2SCAN": {"vacuum_step_hafnia_less_silica_eV": -1.461, "slab_gap_eV": 3.448, "highest_filled_state_shares": {"Si": 0.01, "O": 0.94, "Hf": 0.04, "Po": 0.0, "In": 0.01}, "lowest_empty_state_shares": {"Si": 0.01, "O": 0.5, "Hf": 0.04, "Po": 0.44, "In": 0.0}, "threshold_shift_V": 0.042, "largest_force_left_eV_per_angstrom": 0.443, "dopants": {"In": {"effective_coordination_number": 4.63, "oxygen_bond_angstrom": 2.122, "share_of_its_oxygens_on_Si": 0.18, "share_of_its_oxygens_on_Hf": 0.82}, "Po": {"effective_coordination_number": 3.82, "oxygen_bond_angstrom": 2.09, "share_of_its_oxygens_on_Si": 0.47, "share_of_its_oxygens_on_Hf": 0.32}}, "Si_O_Si_bridges": 40, "oxygens_on_one_Si": 16, "O_O_bonds": 0}, "structure_from_the_learned_potentials": {"cell_angstrom": [10.5, 10.5, 29.0], "elements": "Si O O Si Si Si Si O O Si Si O Si O O O O O O Si O O Si O O O O Si O Si O Si O O O O O O Si O O O Si O Si O Si Si O Si O Si Si O O Si O O O O O O O Si O Si O O O O O O O O O Hf Hf Hf O O O Hf O Hf O Hf O Hf Hf Hf O O O Hf O O Hf Hf O O Hf Hf O O O Hf O O Hf O O Hf O O O O O Hf Hf O O Hf O O Hf O O Hf Hf O O O O O O O O O O O Hf O O O O Po O O O Po O Po Po In O O O O O O Po O O Po In O O", "tags": "00011000001101010111011001100101111101110100111110001101111001001010101012121222221222212211211211212121112211121121212211221222211121121121112211111111111111111111111", "positions_angstrom": [[0.76, 0.581, 5.749], [4.452, 4.374, 7.915], [8.65, 3.185, 6.638], [9.895, 2.165, 15.166], [9.763, 5.178, 10.294], [4.683, 7.5, 6.449], [5.706, 1.906, 5.842], [0.191, 9.733, 6.456], [2.17, 0.05, 5.097], [8.631, 1.666, 6.049], [7.359, 7.14, 10.462], [4.409, 7.028, 10.33], [9.533, 9.768, 7.599], [6.778, 1.038, 16.264], [4.379, 6.017, 5.836], [4.277, 5.317, 12.563], [1.183, 1.844, 6.675], [1.498, 0.69, 10.432], [1.62, 7.279, 12.479], [4.433, 9.442, 12.753], [5.341, 3.475, 5.577], [5.687, 9.994, 9.013], [4.831, 6.644, 11.841], [3.704, 10.429, 7.352], [3.813, 7.754, 7.805], [5.739, 9.861, 11.848], [0.61, 6.078, 10.399], [9.352, 4.511, 7.242], [2.787, 3.875, 5.938], [3.41, 6.166, 16.668], [4.206, 8.718, 5.458], [9.424, 4.391, 13.269], [10.115, 10.051, 9.071], [9.595, 4.263, 11.633], [10.214, 5.704, 13.91], [7.256, 0.918, 10.653], [7.197, 1.58, 5.299], [7.527, 8.755, 10.474], [3.264, 4.297, 9.014], [6.458, 6.58, 11.679], [8.646, 0.603, 7.292], [3.869, 3.924, 10.418], [1.56, 3.396, 6.886], [2.054, 3.38, 8.431], [3.282, 7.186, 9.191], [7.539, 9.155, 14.351], [1.108, 7.522, 10.946], [2.989, 0.874, 11.003], [2.125, 8.112, 9.836], [7.62, 7.162, 7.597], [9.89, 1.242, 5.056], [4.726, 0.668, 8.382], [6.502, 10.027, 10.394], [10.231, 3.091, 13.872], [8.622, 8.436, 7.594], [0.106, 10.372, 10.575], [6.885, 6.755, 8.974], [3.951, 1.211, 9.702], [2.811, 2.656, 17.889], [9.582, 4.357, 8.838], [0.354, 4.46, 6.607], [8.756, 6.41, 10.57], [4.675, 0.869, 5.122], [4.265, 4.461, 6.291], [9.781, 0.762, 11.63], [3.661, 10.243, 5.727], [2.618, 5.767, 8.917], [8.454, 5.859, 7.013], [0.119, 8.822, 11.212], [5.608, 1.663, 7.459], [8.707, 7.121, 15.786], [6.298, 7.531, 6.71], [7.164, 2.926, 19.093], [6.632, 1.474, 23.942], [4.874, 10.194, 18.248], [5.193, 1.473, 22.416], [3.559, 10.281, 19.819], [10.449, 4.968, 22.412], [6.306, 10.222, 22.129], [9.076, 4.967, 23.88], [3.78, 6.728, 21.936], [10.444, 1.472, 22.413], [3.134, 1.796, 15.36], [5.191, 8.474, 22.422], [3.778, 10.226, 21.933], [7.779, 10.221, 23.514], [9.038, 3.212, 21.928], [3.691, 6.544, 19.725], [7.782, 6.72, 23.514], [7.782, 3.217, 23.512], [2.494, 8.494, 19.85], [4.461, 6.99, 15.77], [3.82, 8.478, 23.894], [9.237, 6.681, 19.769], [7.903, 8.259, 19.74], [9.032, 6.722, 21.929], [1.205, 8.523, 18.348], [9.099, 10.094, 19.823], [1.38, 8.473, 23.941], [6.637, 8.432, 16.737], [2.529, 6.722, 23.518], [6.133, 4.772, 18.39], [6.315, 3.221, 22.121], [9.753, 1.458, 20.306], [6.726, 5.163, 16.334], [9.072, 3.366, 19.726], [1.065, 3.22, 22.121], [6.637, 4.968, 23.942], [6.903, 3.205, 15.19], [4.151, 5.056, 17.642], [2.707, 7.129, 17.784], [2.531, 3.22, 23.515], [10.39, 3.047, 18.353], [10.385, 8.471, 20.242], [1.058, 6.722, 22.128], [7.453, 0.037, 18.734], [1.056, 10.223, 22.128], [6.204, 8.64, 18.758], [2.527, 10.224, 23.518], [9.072, 8.472, 23.884], [8.749, 2.966, 15.989], [6.038, 1.423, 18.283], [3.822, 1.473, 23.89], [3.787, 3.219, 21.932], [3.646, 3.402, 16.144], [6.307, 6.723, 22.13], [1.385, 4.97, 23.941], [10.443, 8.473, 22.414], [5.198, 4.97, 22.417], [7.902, 4.476, 13.845], [2.14, 1.199, 19.867], [2.433, 5.133, 19.971], [9.028, 10.223, 21.927], [5.067, 4.858, 20.207], [4.89, 1.5, 20.115], [6.632, 8.472, 23.944], [5.576, 6.783, 18.622], [8.018, 5.306, 18.994], [1.379, 1.476, 23.942], [5.55, 3.034, 17.07], [1.079, 1.505, 18.032], [2.252, 10.065, 17.462], [3.825, 4.971, 23.886], [9.072, 1.467, 23.887], [4.97, 8.608, 20.352], [0.287, 8.191, 13.785], [10.152, 4.975, 20.376], [2.455, 5.108, 15.854], [6.994, 2.04, 13.455], [6.554, 6.948, 15.258], [4.444, 7.827, 12.844], [7.975, 0.456, 12.672], [4.834, 3.361, 12.231], [2.91, 10.327, 15.468], [3.26, 9.96, 11.752], [0.588, 1.664, 16.093], [1.438, 9.724, 14.166], [4.974, 3.583, 14.432], [3.265, 2.01, 12.167], [9.219, 0.756, 14.578], [8.118, 9.99, 16.066], [10.374, 10.188, 18.281], [0.908, 7.477, 15.664], [10.237, 5.832, 16.126], [3.172, 3.22, 19.892], [4.491, 9.987, 14.231], [10.342, 6.978, 18.084]]}, "structure_after_r2SCAN": {"cell_angstrom": [10.5, 10.5, 29.0], "elements": "Si O O Si Si Si Si O O Si Si O Si O O O O O O Si O O Si O O O O Si O Si O Si O O O O O O Si O O O Si O Si O Si Si O Si O Si Si O O Si O O O O O O O Si O Si O O O O O O O O O Hf Hf Hf O O O Hf O Hf O Hf O Hf Hf Hf O O O Hf O O Hf Hf O O Hf Hf O O O Hf O O Hf O O Hf O O O O O Hf Hf O O Hf O O Hf O O Hf Hf O O O O O O O O O O O Hf O O O O Po O O O Po O Po Po In O O O O O O Po O O Po In O O", "tags": "00011000001101010111011001100101111101110100111110001101111001001010101012121222221222212211211211212121112211121121212211221222211121121121112211111111111111111111111", "positions_angstrom": [[0.76, 0.581, 5.749], [4.452, 4.374, 7.915], [8.65, 3.185, 6.638], [10.288, 1.914, 14.966], [9.751, 5.183, 10.257], [4.683, 7.5, 6.449], [5.706, 1.906, 5.842], [0.191, 9.733, 6.456], [2.17, 0.05, 5.097], [8.631, 1.666, 6.049], [7.227, 6.907, 10.524], [4.218, 7.124, 10.371], [9.533, 9.768, 7.599], [7.125, 0.826, 15.905], [4.379, 6.017, 5.836], [4.04, 5.296, 12.573], [1.183, 1.844, 6.675], [1.593, 0.836, 10.368], [1.645, 7.24, 12.134], [4.442, 9.485, 12.739], [5.341, 3.475, 5.577], [5.619, 9.914, 9.007], [4.575, 6.659, 11.88], [3.704, 10.429, 7.352], [3.813, 7.754, 7.805], [5.782, 9.805, 11.84], [0.189, 6.51, 10.036], [9.352, 4.511, 7.242], [2.787, 3.875, 5.938], [3.915, 6.085, 16.377], [4.206, 8.718, 5.458], [9.961, 4.244, 13.144], [10.173, 10.1, 9.033], [10.194, 4.238, 11.517], [10.765, 5.522, 13.808], [7.37, 0.676, 10.479], [7.197, 1.58, 5.299], [7.47, 8.521, 10.52], [3.238, 4.341, 8.986], [6.193, 6.449, 11.687], [8.646, 0.603, 7.292], [3.902, 4.008, 10.366], [1.56, 3.396, 6.886], [2.054, 3.38, 8.431], [3.175, 7.239, 9.154], [8.046, 8.9, 14.064], [0.982, 7.738, 10.733], [3.072, 0.981, 10.982], [2.016, 8.267, 9.615], [7.62, 7.162, 7.597], [9.89, 1.242, 5.056], [4.726, 0.668, 8.382], [6.489, 9.84, 10.357], [10.724, 2.919, 13.763], [8.622, 8.436, 7.594], [0.185, 10.57, 10.484], [6.923, 6.647, 8.964], [4.045, 1.304, 9.697], [3.102, 2.5, 17.597], [9.582, 4.357, 8.838], [0.354, 4.46, 6.607], [8.436, 5.924, 10.874], [4.675, 0.869, 5.122], [4.265, 4.461, 6.291], [9.82, 1.053, 11.418], [3.661, 10.243, 5.727], [2.521, 5.793, 8.948], [8.454, 5.859, 7.013], [0.149, 9.074, 11.239], [5.608, 1.663, 7.459], [9.219, 6.84, 15.64], [6.298, 7.531, 6.71], [7.61, 2.745, 18.762], [7.104, 1.314, 23.605], [5.324, 10.02, 17.915], [5.666, 1.312, 22.079], [3.976, 10.129, 19.457], [10.922, 4.808, 22.075], [6.778, 10.061, 21.792], [9.549, 4.806, 23.543], [4.253, 6.568, 21.6], [10.916, 1.312, 22.076], [3.188, 1.976, 14.896], [5.664, 8.314, 22.085], [4.251, 10.066, 21.597], [8.252, 10.061, 23.177], [9.511, 3.052, 21.592], [4.167, 6.399, 19.407], [8.254, 6.56, 23.178], [8.255, 3.057, 23.175], [2.922, 8.346, 19.588], [5.026, 6.751, 15.438], [4.293, 8.318, 23.557], [9.687, 6.509, 19.475], [8.354, 8.096, 19.411], [9.504, 6.562, 21.593], [1.657, 8.355, 18.082], [9.512, 9.892, 19.499], [1.852, 8.313, 23.604], [7.143, 8.258, 16.443], [3.002, 6.562, 23.182], [6.582, 4.582, 18.098], [6.787, 3.06, 21.784], [10.31, 1.295, 19.817], [7.196, 4.943, 16.097], [9.496, 3.255, 19.389], [1.538, 3.06, 21.784], [7.11, 4.808, 23.605], [7.29, 3.056, 14.926], [4.593, 4.949, 17.377], [3.256, 7.091, 17.475], [3.003, 3.06, 23.178], [10.792, 3.028, 17.975], [10.828, 8.309, 19.919], [1.531, 6.562, 21.791], [7.901, -0.131, 18.383], [1.529, 10.063, 21.791], [6.65, 8.476, 18.43], [2.999, 10.063, 23.181], [9.545, 8.312, 23.548], [9.112, 2.682, 15.771], [6.458, 1.248, 17.969], [4.294, 1.313, 23.554], [4.26, 3.059, 21.596], [3.964, 3.325, 15.903], [6.779, 6.563, 21.794], [1.858, 4.81, 23.604], [10.916, 8.313, 22.077], [5.671, 4.81, 22.081], [8.423, 4.323, 13.682], [2.57, 1.097, 19.673], [2.882, 5.014, 19.632], [9.501, 10.063, 21.59], [5.509, 4.676, 19.891], [5.327, 1.337, 19.761], [7.105, 8.311, 23.608], [6.076, 6.607, 18.338], [8.476, 5.126, 18.698], [1.852, 1.316, 23.606], [5.883, 2.833, 16.801], [1.351, 1.351, 17.986], [2.69, 10.044, 17.403], [4.298, 4.811, 23.55], [9.545, 1.307, 23.55], [5.403, 8.46, 20.011], [0.546, 8.039, 13.71], [10.614, 4.815, 20.051], [2.841, 5.066, 15.649], [7.267, 2.01, 13.151], [7.133, 6.703, 15.008], [4.3, 7.878, 12.87], [8.164, 0.391, 12.426], [4.877, 3.488, 12.128], [2.906, 10.548, 15.32], [3.317, 10.055, 11.7], [0.894, 1.268, 15.946], [1.667, 9.598, 13.982], [5.346, 3.59, 14.262], [3.384, 2.118, 12.125], [9.564, 0.586, 14.271], [8.517, 9.835, 15.758], [10.731, 9.931, 17.926], [1.345, 7.368, 15.496], [10.803, 5.613, 15.96], [3.614, 3.092, 19.582], [4.565, 10.087, 14.19], [10.893, 6.734, 17.858]]}, "run_times": ["melt and quench of 2 cells with the learned potential PET-MAD, 64 runs (167 atoms): 2,156 to 4,934 s each on 4 vCPUs (AMD EPYC, Intel Xeon).", "r²SCAN relaxation, 125 runs (167 atoms): 555 to 2,486 s each on 16 vCPUs (AMD EPYC, Intel Xeon).", "HSE06 single point, 4 runs (167 atoms): 668 to 1,699 s each on 16 vCPUs (AMD EPYC, Intel Xeon)."]}